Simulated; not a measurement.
{"formula": "Be2Ge2AsP3", "space_group": "C2", "property": "spontaneous polarisation and its reversal", "method": {"name": "r²SCAN, with a search for a non-polar structure from which the Berry phase could be followed, at 0 K", "program": "The DFT code, with our own scripts for that search", "known_error": "The error of these figures isn't known, since our tests against measurement counted no such run."}, "notes": ["Of six far references that were found, DFT was given only the two that a learned potential, PET-OMat, chose after relaxing each itself. No value here is the potential's.", "References were sought only in the crystal's primitive cell. An antipolar order that needs a larger cell wasn't tried, and could lie far lower, even below the crystal.", "The search can miss a real ferroelectric, as in our tests it did NaNO₂, which reverses by turning its groups."], "caution": "Some of these results are doubtful; see the notes after them.", "structure": {"cell": {"a": 11.739, "b": 5.235, "c": 5.241, "beta": 116.47}, "sites": [["Be", "4c", 0.1283, 0, 0.87], ["Ge", "4c", 0.1265, 0.513, 0.3815], ["As", "2a", 0, 0.2265, 0], ["P", "2b", 0, 0.7838, 0.5], ["P", "4c", 0.2499, 0.2571, 0.7739]], "relaxed_in": "r²SCAN", "starting_structure": "a calculated one from the Open Quantum Materials Database"}, "values": {"spontaneous_polarisation_μC_per_cm2": null, "switching_barrier_upper_bound_meV_per_atom": null, "polar_well_depth_upper_bound_meV_per_atom": null, "ideal_switching_field_upper_bound_MV_per_cm": null}, "ground_state": {"method": "r²SCAN", "program": "dft", "energy_above_hull_meV_per_atom": 4, "magnetic_order": "none"}, "notes_on_the_results": {"notes": ["This run failed a check, so its figures are only in these notes, as calculated, and aren't given as values. The non-polar structure that was found is so distant that, without a firm path to it, it says little of the polar well.", "No polarisation or barrier is given. The reference is a non-polar structure halfway to the reversed crystal, but it has no gap, or one under 0.15 eV, in r²SCAN (whose gaps are usually too narrow). Each atom is taken straight to a nearby place of its kind in the reversed copy, so routes on which a group turns far, and most on which layers slide, aren't tried.", "Relaxed with its symmetry held, the reference has space group Immm, and came out 662 meV per atom above the crystal.", "With its own axes and origin, it has a = 3.673 Å, b = 5.412 Å and c = 12.96 Å, with Be at 4i (0, 0, 0.4117), Ge at 4i (0, 0, 0.1551), As at 2b (0, 0.5, 0.5), P at 2d (0.5, 0, 0.5) and P at 4j (0.5, 0, 0.3136).", "Another reference, in space group C2/m, lies 741 meV per atom above the crystal. It gives no polarisation, since it has no gap, or one under 0.15 eV, in r²SCAN (whose gaps are usually too narrow).", "The reference lies so high that it says little of how firmly the crystal is polar, and no depth is given for the polar well.", "The search found only far references, which take a large shear, or a shift of over 1.2 Å for some atom or 0.56 Å as a root mean square. A real crystal may well not switch by so long a route.", "The remaining notes are on the crystal's structure and ground state.", "At its size, the gap in r²SCAN is typically 20 to 40% too narrow, by our tests, and can be under half the real one."]}, "run_times": {"this_property": ["The learned potential PET-OMat, screening of polarisation-switching paths (8 atoms, 6 paths): 25 s on 4 vCPUs (AMD EPYC).", "r²SCAN relaxation, 2 runs (8 atoms): 19 s (72 k-points, 14 steps) and 24 s (64 k-points, 25 steps) on 4 vCPUs (AMD EPYC).", "r²SCAN relaxation, 4 runs (8 atoms): from 9 s (320 k-points, 7 steps) to 20 s (576 k-points, 8 steps) on 16 vCPUs (AMD EPYC), summing to 59 s.", "Together these used 20 vCPU-minutes."]}}